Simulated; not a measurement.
{"material": "amorphous Sb₃₉Ge₂₂Se₃₉", "family": "selector and phase-change alloys", "design": {"base": "Ge", "second": "Sb", "second_percent": 39, "third": "Se", "third_percent": 39, "fourth": null, "fourth_percent": 0}, "nominal_atomic_percent": {"Ge": 22.0, "Sb": 39.0, "Se": 39.0}, "method": "A learned potential (a NEP) cooled 6 melts of about 100 atoms (starting temperature 1200 K) at 0.7 K/ps, under 0.3 GPa, and another, PET-MAD, annealed them. r²SCAN+rVV10 then relaxed each glass's atoms and volume at 0 K. The melts were cooled under a load, which was chosen to bring six trial glasses near their measured densities. So fast a quench leaves more disorder than a real glass has, and the composition may really crystallise or unmix. The cells were relaxed in r²SCAN+rVV10 at one k-point, without spin, first by VASP and then more tightly by our DFT code, which moved a cell's atoms by up to 0.91 Å. The density, the neighbours, the spectrum and HSE06's levels are our DFT code's, of the cells as it left them. The moduli, the formation energy and any dielectric constant are VASP's, of the cells as VASP had left them. A cell counts as relaxed if no force is over 0.15 eV/Å. A learned potential proposes how the ions follow a strain or a field, and directions in which it slides are pinned. That can leave one cell's modulus a fifth too high. The moduli are Voigt's averages, an upper bound. Neighbours are counted within 0.4 Å of the sum of their covalent radii but not across four-membered rings, and their means are over the atoms. The mean bond length averages each kind of bond's median. The formation energy is from the elements' crystals and molecules, whose runs had their own cutoff and k-meshes, with no correction. The electrons' responses are plain r²SCAN's. The spectrum is our DFT code's, of independent electrons on a 2×2×2 mesh, with the empty bands raised by HSE06's shift. Tauc's line is fitted where α is 100,000 to 400,000 per cm. The index is at 1550 nm, from that spectrum alone. The index leaves out the defects' absorption, below the Tauc gap or under 0.25 eV in r²SCAN. A nearly gapless cell's index can be a fifth from the others'. In plain r²SCAN the mean gap of the cells is 0.46 eV at Γ, but 0.28 eV on the spectrum's mesh, so a gap at Γ can overstate a cell's band gap.", "check_against_measurements": {"summary": "Against measurements on chalcogenide films and glasses, this method's mean error, and its root-mean-square error in a change, were: density 3% low and 4% (32 cases, and 1 with no value); Young's modulus 14% low and 20% (32 cases); index 7% high and 11% (18 cases); dielectric constant κ 4% high and 24% (8 cases, and 2 with no value); Tauc gap 22% low and 29% (27 cases). Over amorphous materials of all sorts, they were 1% high and 2% for 50 bond lengths, and 1% high and 13% for 53 coordination numbers. Between like materials the Tauc gap did no better than predicting no change. There were too few cases to judge dielectric constant κ. No formation energy or thermal conductivity was compared. The check didn't have our DFT code's relaxation, spectra and levels, so the errors with those are untested.", "properties": {"density": {"bar": "met", "least_change_taken_as_resolved": "10%"}, "Young's modulus": {"bar": "missed, with an error in a change of 20%, against a bar of 13% and 44% for predicting no change", "least_change_taken_as_resolved": "22%"}, "refractive index": {"bar": "missed, with an error in a change of 11%, against a bar of 3.5% and 22% for predicting no change", "least_change_taken_as_resolved": "13%"}, "mean bond length": {"bar": "missed, with an error in a change of 2.7% among films, against a bar of 2% and 22% for predicting no change", "least_change_taken_as_resolved": "4%"}, "mean coordination number": {"bar": "missed, with an error in a change of 13% (15% among films), against a bar of 10% and 69% for predicting no change", "least_change_taken_as_resolved": "17%"}}, "failed": {"Tauc gap, between like materials": "an error in a change of 29%, against a bar of 9% and 24% for predicting no change"}}, "density_g_per_cm3": {"mean": 5.288, "standard_error": 0.021, "cells": 6}, "youngs_modulus_gpa": null, "refractive_index": null, "tauc_gap_ev": {"mean": 0.644, "standard_error": 0.055, "cells": 6}, "mean_coordination": {"mean": 2.897, "standard_error": 0.013, "cells": 6}, "mean_bond_length_angstrom": {"mean": 2.632, "standard_error": 0.004, "cells": 6}, "formation_energy_ev_per_atom": {"mean": -0.056, "standard_error": 0.003, "cells": 6}, "reuss_lower_bound_on_youngs_modulus_gpa": null, "neighbours": {"Ge": {"Ge": {"number": 0.455, "median_distance_angstrom": 2.503}, "Sb": {"number": 0.864, "median_distance_angstrom": 2.706}, "Se": {"number": 2.402, "median_distance_angstrom": 2.434}}, "Sb": {"Ge": {"number": 0.487, "median_distance_angstrom": 2.706}, "Sb": {"number": 1.761, "median_distance_angstrom": 2.899}, "Se": {"number": 0.863, "median_distance_angstrom": 2.646}}, "Se": {"Ge": {"number": 1.355, "median_distance_angstrom": 2.434}, "Sb": {"number": 0.863, "median_distance_angstrom": 2.646}}}, "spectrum": {"note": "Near and below the gap it includes the defect states that so fast a quench leaves. There one cell's transition can dominate, and so coarse a mesh can exaggerate it. Points that those lowest transitions dominate are left out.", "photon_energy_ev": [0.1, 1.1, 1.6, 2.1, 2.6, 3.1, 3.6], "epsilon_2": [0.0, 5.782, 9.415, 12.492, 14.19, 15.002, 14.644]}, "each_cells_hse06_gap_between_levels_at_gamma_ev": [0.625, 0.631, 0.484, 0.645, 0.629, 0.928], "hse06_shift_of_the_spectrum_ev": 0.267, "each_cells_refractive_index": [null, 4.079, null, 4.369, 4.385, 3.968], "notes_on_the_results": {"why_null": "Values of refractive_index and each_cells_refractive_index that aren't known to be sound are left out. Values of youngs_modulus_gpa and reuss_lower_bound_on_youngs_modulus_gpa that aren't known to be sound are left out.", "remarks": ["Cell 1 gave no response to a field. As VASP had left it, its gap in r²SCAN is under 0.25 eV on the spectrum's finer mesh, which is too narrow for a finite field, and its response is left out.", "Cell 2 gave no response to a field. As VASP had left it, its Born charges missed their sum rule by over 0.1 e an atom, as a stalled run's can, and it is left out.", "Cell 3 gave no response to a field. As VASP had left it, its gap in r²SCAN is under 0.25 eV on the spectrum's finer mesh, which is too narrow for a finite field, and its response is left out.", "Cell 4 gave no response to a field. The electrons didn't reach self-consistency.", "HSE06's highest filled and lowest empty levels at Γ may be a defect's.", "HSE06's shift is how much further apart it puts the six levels on each side of the gap, on average, than r²SCAN does.", "Tauc's line is fitted to the cells' mean r²SCAN spectrum of independent electrons, raised by HSE06's shift, where α is 100,000 to 400,000 cm⁻¹.", "The cells that have a spectrum have a mean density of 5.288 g/cm³."]}, "run_times": ["melt and quench on a learned NEP in LAMMPS, and an anneal on PET-MAD-S 1.6, 6 runs (98 to 102 atoms): 1,105 to 1,351 s each on 4 vCPUs (AMD EPYC).", "r²SCAN+rVV10 relaxation in our DFT code, 6 runs (98 to 102 atoms): 116 to 331 s each on 8 vCPUs (AMD EPYC).", "r²SCAN optical spectrum and HSE06 levels in our DFT code, 6 runs (98 to 102 atoms): 136 to 243 s each on 16 vCPUs (AMD EPYC)."]}